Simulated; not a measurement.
{"step": "CHNH2* → CNH2* + H*", "face": "Mo(111)", "about": "Part of a network of reactions for the thermal atomic layer deposition of Mo on itself. The slab was cut from the crystal at rev-vdW-DF2's lattice (a = 3.149 Å), and is 9.7 Å thick, with its lowest 50% of atoms held. In rev-vdW-DF2 its surface energy is 8% above that of the lowest face that was tried, (110). In rev-vdW-DF2's tests of this slab with Cl, CO and an adatom, a finer k-mesh than the energies' moved an energy of adsorption by up to 0.03 eV (1.5%), a wider cell (where the site was the same) by 0.010 eV (0.6%), and more held layers by 0.06 eV (3.7%), where the percentages are of those energies' mean size.", "method": "Plane-wave PAW DFT in our DFT code. rev-vdW-DF2 made the structures and vibrations, from starts that learned potentials proposed, and r²SCAN+rVV10, optB88-vdW and RPBE are single points on those structures. optB88-vdW is close kin to rev-vdW-DF2, so their agreement shows little, and RPBE has no dispersion, so it binds large fragments too weakly. A star marks what is adsorbed. Each fragment is alone in its cell on a clean face, where a film that grows is crowded and rough. Energies are electronic, with no zero-point energy unless they say so. The slab is Mo84, with its lowest 42 atoms held, in a cell of 1.20 nm² by 25 Å, with a dipole correction. Its k-mesh is 2×2 shifted for structures and 3×3 shifted for energies, which are extrapolated from a Gaussian smearing of 0.2 eV. Each energy had a search for lower electronic states. rev-vdW-DF2's also tested for a magnet, and the other methods have spin only where it found one. Wavenumbers are with the slab held still, so by the reduced mass the stretch of a bond to one of its atoms is too low, by up to about half where that atom is much the lighter. Reactants and products are each at their lowest found, and apart, from runs that aren't among those timed here. Atoms count as bonded within 1.22 times the sum of their covalent radii plus 0.1 Å, and hollows of different stacking aren't told apart.", "search": "The learned potential PET-MAD began 18 scans and 40 guesses with the bonds half made, and refined the lowest, which it also tried at 24 other places. Another learned potential climbed from 32 copies of the lowest tops. DFT tried 1 of the lowest paths, and a lower one may exist. Moves between sites and conformers are taken to be faster than the step. One calculator jumped between all these structures, which is the likely cause of any warning on its trajectory's energy.", "known_errors": ["Against 15 barriers of small molecules on Ru, Rh, Ir and NiAl, derived from measurements (three are those of functionals that match molecular beams, one of them RPBE), the mean absolute error was 0.41 eV (46% of the mean size) in rev-vdW-DF2, 0.50 (55%) in r²SCAN+rVV10, 0.35 (39%) in optB88-vdW and 0.16 (18%) in RPBE. On average rev-vdW-DF2 put the 7 from the gas 0.56 eV (77%) too low, the 5 splittings on the surface 0.29 eV (31%) too low and the 3 recombinations 0.28 eV (22%) too high. In rev-vdW-DF2, 29 differences between them of over 0.2 eV (0.87 on average) were 58% off, and 86% had the right sign. So rev-vdW-DF2 missed our pass mark (0.2 eV and 25%, with differences under 50% off and 85% right in sign). RPBE met it. Trends between faces are barely tested. No measured case had a halogen, a precursor or a large ligand, or was on Mo or a silicide.", "A random 162 steps were searched again on PET-MAD alone, about three times as hard and from another seed. In rev-vdW-DF2 its top was over 0.1 eV lower (about 14% of a typical barrier) in 24, and that much higher in 11. Only 10 of the lower ones were converged saddles that lead to the products, and those were at most 0.5 eV lower.", "As a test of the program alone, VASP made r²SCAN+rVV10 single points on the same structures for 1099 steps of smaller fragments without spin. Its barriers differed from our DFT code's by a mean 0.004 eV (0.6% of their mean size), and by at most 0.03."], "outcome": "The top is a saddle that was converged on DFT's forces, with a negative curvature along its mode. DFT relaxations from its two sides gave the structures before and after it. Those could stop at 0.05 eV/Å, so either may be a shelf and no true minimum.", "top_above_the_reactants_eV": {"rev-vdW-DF2": 0.2, "r²SCAN+rVV10": 0.18, "optB88-vdW": 0.35, "RPBE": 0.37, "range": "0.19 eV, 69% of their mean size (0.17 eV without RPBE)"}, "reaction_energy_eV": {"rev-vdW-DF2": -0.66, "r²SCAN+rVV10": -0.74, "optB88-vdW": -0.58, "RPBE": -0.53, "range": "0.21 eV, 33% of their mean size (0.16 eV without RPBE)", "signs": "agree"}, "rates": {"about": "By transition-state theory, at kT/h over the highest in free energy of the top and the two sides, with no tunnelling, diffusion or count of equivalent paths. Where two fragments meet, a constant is per site, and is to be multiplied by both coverages. The adsorbate's atoms vibrate harmonically on a rigid slab, with imaginary modes and those under 50 cm⁻¹ raised to that, which understates the entropy of what is loosely bound.", "°C": [200, 300, 400], "forward": {"rev-vdW-DF2_zero_point_change_to_the_top_eV": -0.14, "rev-vdW-DF2_prefactor_over_the_top_at_300_°C_per_s": "4.1e+12", "log10_rate_constant_per_s": {"rev-vdW-DF2": [11.9, 12.1, 12.2], "r²SCAN+rVV10": [12.1, 12.3, 12.4], "optB88-vdW": [10.3, 10.8, 11.1], "RPBE": [10.2, 10.6, 11.0], "range": [1.9, 1.7, 1.4], "range_without_RPBE": [1.8, 1.5, 1.3]}}, "backward": {"rev-vdW-DF2_zero_point_change_to_the_top_eV": -0.04, "rev-vdW-DF2_prefactor_over_the_top_at_300_°C_per_s": "6.1e+12", "log10_rate_constant_per_s": {"rev-vdW-DF2": [3.9, 5.5, 6.6], "r²SCAN+rVV10": [3.3, 5.0, 6.2], "optB88-vdW": [3.2, 4.9, 6.1], "RPBE": [3.6, 5.3, 6.4], "range": [0.7, 0.6, 0.5], "range_without_RPBE": [0.7, 0.6, 0.5]}}}, "in_rev-vdW-DF2": {"apart": {"CHNH2*": "C to 3 Mo; N to 1 Mo", "CNH2*": "C to 4 Mo; N to 1 Mo", "H*": "H to 2 Mo"}, "along_the_path": {"before": {"eV_against_the_top_on_the_structures_mesh": -0.09, "parting_C1–H2_Å": 1.11, "bonded": "C to 3 Mo; N to 1 Mo"}, "top": {"eV_against_the_top_on_the_structures_mesh": 0.0, "parting_C1–H2_Å": 1.38, "bonded": "C to 4 Mo; H to 2 Mo; N to 1 Mo"}, "after": {"eV_against_the_top_on_the_structures_mesh": -0.94, "parting_C1–H2_Å": 3.13, "bonded": "C to 4 Mo; H to 2 Mo; N to 1 Mo"}}, "at_the_top": {"bonds_to_the_slab_Å": {"C1–Mo(s)": [2.1, 2.24, 2.29, 2.29], "H2–Mo(s)": [1.97, 2.08], "N3–Mo(s)": [2.25]}, "own_bonds_Å": {"C1–H2": 1.38, "C1–N3": 1.45, "N3–H4": 1.03, "N3–H5": 1.02}, "bader_charge_e": -0.97, "bader_charges_e": {"C1": -0.52, "H2": -0.12, "N3": -1.07, "H4": 0.37, "H5": 0.38}, "work_function_eV": {"clean": 4.27, "with_it": 3.84}, "d_band_centre_of_the_bonded_atoms_when_clean_eV": -0.17, "largest_move_of_a_slab_atom_Å": 0.18, "wavenumbers_cm-1": "637i 184 300 368 382 495 559 665 814 1038 1086 1258 1529 3275 3399", "structure_Å": "C1 0.00 0.00 0.58; H2 -1.05 0.88 0.46; N3 0.68 0.46 1.77; H4 0.33 1.34 2.17; H5 0.79 -0.26 2.49; Mo(s) -0.35 1.04 -1.38; Mo(s) 0.53 -1.59 -0.70; Mo(s) -2.03 -0.91 0.03; Mo(s) 2.16 0.62 0.09"}}, "run_times": ["a search for a fragment's poses with the learned potential PET-MAD (89 atoms): 128 s on 16 vCPUs (AMD EPYC).", "a search for a step's saddles with the learned potential PET-MAD (89 atoms): 789 s on 16 vCPUs (Intel Xeon).", "rev-vdW-DF2 search for a saddle and its ends in our DFT code, with the learned potential PET-MAD choosing the steps (89 atoms): 684 s on 16 vCPUs (AMD EPYC).", "rev-vdW-DF2 relaxation of a slab in our DFT code (84 atoms): 71 s on 16 vCPUs (Intel Xeon).", "rev-vdW-DF2 single point on a slab in our DFT code, with a search for lower electronic states, 3 runs (84 to 89 atoms): 55 to 1,460 s each on 16 vCPUs (AMD EPYC, Intel Xeon).", "r²SCAN+rVV10 single point on a slab in our DFT code, with a search for lower electronic states, 2 runs (84 to 89 atoms): 181 to 183 s each on 16 vCPUs (AMD EPYC).", "optB88-vdW single point on a slab in our DFT code, with a search for lower electronic states, 2 runs (84 to 89 atoms): 81 to 110 s each on 16 vCPUs (AMD EPYC, Intel Xeon).", "RPBE single point on a slab in our DFT code, with a search for lower electronic states, 2 runs (84 to 89 atoms): 81 to 168 s each on 16 vCPUs (AMD EPYC, Intel Xeon).", "searches for saddles and their ends with a learned potential, and not DFT (89 atoms): 7 s on one shared H100.", "rev-vdW-DF2 force constants of an adsorbate by finite differences in our DFT code (89 atoms): 632 s on 16 vCPUs (AMD EPYC)."]}